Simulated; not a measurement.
{"formula": "CaAgVO4", "space_group": "Pnma", "property": "effective masses", "method": {"name": "r²SCAN without spin–orbit coupling or phonons, as the bare bands' conductivity masses, averaged over each edge's carriers at 300 K", "program": "The DFT code and BoltzTraP2 26.3.1", "known_error": "In our tests against HSE06 with spin–orbit coupling, r²SCAN's mean masses were 8% off for the electrons of 12 semiconductors and 13% off for the holes of nine, which were mostly too light."}, "notes": ["A carrier's mass is the harmonic mean over directions.", "The distance to the next band is the least at one k-point, among the states within 0.1 eV of the edge.", "Coordinates of k are in the reciprocal axes of the conventional cell.", "The remaining notes are on the crystal's structure and ground state.", "r²SCAN puts Cu's and Ag's filled d levels too high, so such a compound's gap is typically 0.8 to 1.5 eV too narrow, and can close."], "structure": {"cell": {"a": 7.035, "b": 5.896, "c": 9.346}, "sites": [["Ag", "4c", 0.2166, 0.25, 0.062], ["Ca", "4c", 0.4988, 0.25, 0.7651], ["V", "4c", 0.2417, 0.25, 0.3967], ["O", "4c", 0.0316, 0.25, 0.4844], ["O", "4c", 0.4191, 0.25, 0.5207], ["O", "8d", 0.2434, 0.509, 0.79]], "relaxed_in": "r²SCAN", "starting_structure": "a calculated one from the Materials Cloud three-dimensional crystals database, as copied in the data set Massive Atomic Diversity"}, "values": {"electron_mass_mₑ": 1.7, "electron_masses_by_direction_mₑ": {"along a": 1.3, "along b": 1.6, "along c": 2.9}, "electron_density_of_states_mass_mₑ": 2.5, "effective_density_of_conduction_states_at_300_K_per_cm3": 9.9e+19, "conduction_bottom_at": "near k = (0, 0, 0.36)", "distance_to_the_next_conduction_band_eV": 0.0, "hole_mass_mₑ": 1.9, "hole_masses_by_direction_mₑ": {"along a": 1.2, "along c": 1.9, "along b": 5.3}, "hole_density_of_states_mass_mₑ": 4.1, "effective_density_of_valence_states_at_300_K_per_cm3": 2.1e+20, "valence_top_at": "near k = (0.35, 0, 0)", "distance_to_the_next_valence_band_eV": 0.0}, "ground_state": {"method": "r²SCAN", "program": "dft", "energy_above_hull_meV_per_atom": 0, "magnetic_order": "none"}, "run_times": {"this_property": ["r²SCAN single point with band energies, 6 runs (28 atoms, 24 k-points): from 10 s (bands at 36 k-points) to 32 s (bands at 320 k-points) on 16 vCPUs (AMD EPYC), summing to 2.5 min.", "r²SCAN single point with band energies (28 atoms, 24 k-points, bands at 2 k-points): 14 s on 4 vCPUs (AMD EPYC).", "BoltzTraP2, band interpolation and Boltzmann transport (28 atoms, 8 bands, 718 irreducible k-points): 16 s on 4 vCPUs (Intel Xeon).", "Together these used 41 vCPU-minutes."]}}